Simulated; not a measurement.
{"formula": "NaSmTe2", "space_group": "R-3m", "property": "large polarons", "method": {"name": "r²SCAN+rVV10, by Fröhlich's model and Feynman's solution of it, from the band masses, the Born charges and the vibrations at Γ, with the response to a field in r²SCAN", "program": "our DFT code", "known_error": "In our tests on six simple semiconductors and halides, the electrons' coupling lay within 20% of the value that follows from measurements in five (listed by Devreese, arXiv:cond-mat/0004497) and was half of it in CuCl (whose measured phonon we took from memory), and holes, edges of d or f bands and compounds of Pb, Bi or Po weren't tested; none of those tests used our PAW files with 4f in the core."}, "notes": ["Spin–orbit coupling is left out. Where an edge is made of the levels of Te, other than s levels, it can change that carrier's mass severalfold, and the other values change with the mass.", "With 4f held in the core, the band edges are those of the other electrons, and the real crystal may have a 4f level between them.", "Masses are in electron masses, at the polar phonons' energy from each band edge, and α is the Fröhlich coupling. The model leaves out short-range forces, which can trap a carrier whatever its α.", "Here k is in the reciprocal vectors of the cell that is given.", "The remaining notes are on the crystal's structure and ground state.", "Sm is calculated as trivalent, with its 4f electrons held in the core, so their moment and levels are left out. Its PAW file is pslibrary's, regenerated with an added f projector that was set by agreement with VASP.", "Sm's empty 4f level may really lie below the conduction band, and narrow the gap.", "The gap in r²SCAN+rVV10 is typically 20 to 30% too narrow, by our tests.", "With spin–orbit coupling a gap in r²SCAN+rVV10 is usually too narrow, so it needn't be nearer the real one than the gap without.", "The ground state's values with spin–orbit coupling are our DFT code's without it, plus the changes that VASP finds in r²SCAN, since our DFT code can't add it with our PAW files that hold 4f electrons in the core."], "caution": "Some of these results are doubtful; see the notes after them.", "structure": {"cell": {"a": 4.469, "c": 22.27}, "sites": [["Na", "3a", 0, 0, 0], ["Sm", "3b", 0, 0, 0.5], ["Te", "6c", 0, 0, 0.2467]], "relaxed_in": "r²SCAN+rVV10", "starting_structure": "a calculated one from the Materials Project"}, "values": {"electron_frohlich_coupling": 1.39, "electron_polaron_binding_meV": 30, "electron_polaron_mass_m_e": 0.56, "hole_frohlich_coupling": 1.44, "hole_polaron_binding_meV": 31, "hole_polaron_mass_m_e": 0.69, "mean_longitudinal_polar_phonon_meV": 21}, "ground_state": {"method": "r²SCAN+rVV10", "program": "our DFT code", "energy_above_hull_meV_per_atom": 0, "magnetic_order_without_4f_moments": "none"}, "notes_on_the_results": {"notes": ["ε∞ is 6.83 and ε₀ is 14.8, and 1/ε∞ − 1/ε₀, as a mean over directions, is 0.0785. The longitudinal polar modes that screen most lie at about 21 meV.", "Electrons, at the zone-boundary point k = (0, 0.5, 1): the conductivity mass is 0.42, and α uses ⟨√m⟩² = 0.48. Summed over the polar modes, α is 1.39, and with a mean phonon of 21 meV the length √(ħ/2mω) is 19.3 Å. The polaron is bound by 29.9 meV, and its mass is 0.56. With the band's anisotropy, the coupling is taken to add to the polaron's mass as α = 1.63 would in a round band. By direction and band, the masses run from about 0.25 to 1.8 or more, so one mass stands for them only roughly.", "Holes, at Γ: the conductivity mass is 0.51, and α uses ⟨√m⟩² = 0.52, over 2 bands. Summed over the polar modes, α is 1.44, and with a mean phonon of 21 meV the length √(ħ/2mω) is 18.6 Å. The polaron is bound by 31.2 meV, and its mass is 0.69. With the band's anisotropy, the coupling is taken to add to the polaron's mass as α = 1.65 would in a round band. By direction and band, the masses run from about 0.17 to 2.2 or more, so one mass stands for them only roughly.", "With so narrow a calculated gap, ε∞ and a light band's mass can be far off, and the polarons' values with them.", "The remaining notes are on the crystal's structure and ground state.", "The ground state's band edges weren't searched for again with spin–orbit coupling, so its gap with that may be too wide."]}, "run_times": {"this_property": ["Our DFT code, r²SCAN+rVV10 finite-difference Γ-point phonons with their ground state (4 atoms, 108 k-points): 3.9 min on 16 vCPUs (Intel Xeon).", "Our DFT code, r²SCAN DFPT permittivity and Born charges with their ground state (4 atoms, 108 k-points, 864-point k-mesh for the field's response in a reduced basis, 1,176-point k-mesh for the sum of the electric susceptibility): 4.5 min on 4 vCPUs (AMD EPYC).", "Our DFT code, r²SCAN+rVV10 single point with band energies, 2 runs (4 atoms, 75 k-points): 10 s (bands at 98 k-points) and 10 s (bands at 56 k-points) on 4 vCPUs (Intel Xeon).", "Together these used 81 vCPU-minutes."]}}